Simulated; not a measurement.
{"formula": "SrMn2AsN2", "space_group": "P-1", "property": "magnetic ground state among collinear orders", "method": {"name": "r²SCAN", "program": "dft", "known_error": "On insulators without a U in our tests, it told rightly whether a magnet has a net moment or is an antiferromagnet in 124 of 135, missed measured ordered moments by 0.4 μB on average, and gave an order to 9 of 22 that really have none. Its competing phases and elements may have used any of our builds. Put on one zero, their energies agreed within 0.13 meV per atom in nine of ten, but about one magnetic run in fifty ended in another state."}, "notes": ["The moments are spins alone, and a site's is that within a sphere whose radius is about 0.4 of its atom's shortest bond.", "A label such as Mn2 counts that element's sites, in the structure's order."], "caution": "Some of these results are doubtful; see the notes after them.", "structure": {"cell": {"a": 5.453, "b": 6.851, "c": 7.036, "alpha": 98.45, "beta": 98.59, "gamma": 111.13}, "sites": [["Sr", "2i", 0.2008, 0.215, 0.359], ["Mn", "2i", 0.1031, 0.6429, 0.1924], ["Mn", "2i", 0.3985, 0.3578, 0.8232], ["As", "2i", 0.3162, 0.6949, 0.8963], ["N", "2i", 0.0584, 0.1902, 0.7069], ["N", "2i", 0.3876, 0.6248, 0.3458]], "relaxed_in": "r²SCAN", "starting_structure": "a calculated one from the Alexandria database"}, "values": {"magnetic_order": "antiferromagnetic", "kind_of_order_is_decided_in_this_method": true, "net_moment_μB_per_formula_unit": 0.0, "site_moments_μB": {"Mn2": [2.35, -2.35], "Mn1": [2.63, -2.63], "N1": [0.12, -0.12], "N2": [0.1, -0.1]}, "list_of_orders": [{"order": "the ground state's order (spins opposed in none of the Mn1–Mn2 pairs at 2.72 Å, all of the Mn2–Mn2 pairs at 2.72 Å, none of the Mn1–Mn2 pairs at 2.74 Å, all of the Mn1–Mn1 pairs at 5.12 Å and all of the Mn1–Mn2 pairs at 5.66 Å)", "energy_meV_per_magnetic_atom": -171}, {"order": "spins opposed in none of the Mn1–Mn2 pairs at 2.72 Å, all of the Mn2–Mn2 pairs at 2.72 Å, none of the Mn1–Mn2 pairs at 2.74 Å, all of the Mn1–Mn1 pairs at 5.12 Å and none of the Mn1–Mn2 pairs at 5.66 Å", "energy_meV_per_magnetic_atom": -169}, {"order": "spins opposed in none of the Mn1–Mn2 pairs at 2.72 Å, all of the Mn2–Mn2 pairs at 2.72 Å, none of the Mn1–Mn2 pairs at 2.74 Å, none of the Mn1–Mn1 pairs at 5.12 Å and none of the Mn1–Mn2 pairs at 5.66 Å", "energy_meV_per_magnetic_atom": -168}, {"order": "spins opposed in all of the Mn1–Mn2 pairs at 2.72 Å, all of the Mn2–Mn2 pairs at 2.72 Å, none of the Mn1–Mn2 pairs at 2.74 Å, none of the Mn1–Mn1 pairs at 5.12 Å and none of the Mn1–Mn2 pairs at 5.66 Å", "energy_meV_per_magnetic_atom": -21}, {"order": "parallel spins", "energy_meV_per_magnetic_atom": 0}]}, "ground_state": {"method": "r²SCAN", "program": "dft", "energy_above_hull_meV_per_atom": 209}, "notes_on_the_results": {"notes": ["By their coarse meshes of k-points, the list's energies can be several meV off. The list's structure is the one to which the ground state's order relaxed, which favours that order. Once they have relaxed too, others can lie far closer to it.", "The crystal's relaxation began in space group P2_1/m with 12 atoms in the primitive cell, and didn't keep that symmetry.", "Spins are opposed in all of the Mn2–Mn2 pairs at 2.72 Å and in none of the Mn1–Mn2 pairs at 2.74 Å. The spins form alternating (001) layers, 2.5 to 4.3 Å apart.", "This is the lowest state found from 50 collinear starts. The list's distances and energies, per Mn, are from rougher runs with fewer k-points, on one structure close to the final one. With the two compared states relaxed and with the full k-points, this state lies 75 meV per Mn below the state whose large Mn spins are parallel. The list leaves out further states.", "Calculated moments can open a gap as narrow as this crystal's in one that is really a metal, as r²SCAN's do in TaSe₂, though a real gap may also be wider."]}}